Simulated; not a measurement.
{"formula": "Mg2CuSi2", "space_group": "C2/m", "property": "optical response and colour of a metal", "method": {"name": "r²SCAN", "program": "dft", "known_error": "In our tests on 21 metals, its reflectance near 633 nm missed the measured one by 4 percentage points in the median, but by 19 to 28 in copper, TiN and AuAl₂, and in an earlier test by 38 in VN."}, "notes": ["The spectrum is that of independent particles, without local fields or spin–orbit coupling. The free electrons' damping isn't calculated, but taken as 0.1 eV. The transitions between bands are smeared by 0.1 eV, and their lifetimes, which would smooth peaks and dips, are left out.", "A reflectance is a flat surface's at normal incidence, and the colour is that of its mirror reflection in daylight. They and ε are means over polarisations. The film is free-standing and has that mean ε, and the sunlight is AM1.5G. The sphere is far smaller than the wavelength, and a value for a range is a mean over photon energy. The dip is the lowest clear local minimum from 390 to 750 nm, and its place is only rough.", "r²SCAN puts the filled d bands of Cu too high, so any transitions from them begin too low, in a true metal by some tenths of an eV.", "The lowest plasmon is taken as the first energy at which ε₁ rises through zero with an ε₂ under 2, or under 5 if that zero is sharp. The strongest peak of energy loss can lie far higher. Over 8 eV ε₁ often grazes zero, so the plasmon can be many eV wide, and another zero could have counted. Its energy hasn't been tested against measurement."], "structure": {"cell": {"a": 9.645, "b": 4.043, "c": 9.57, "beta": 117.76}, "sites": [["Mg", "4i", 0.0051, 0, 0.3257], ["Mg", "4i", 0.1912, 0, 0.1078], ["Cu", "4i", 0.2754, 0, 0.6465], ["Si", "4i", 0.3631, 0, 0.4371], ["Si", "4i", 0.482, 0, 0.115]], "relaxed_in": "r²SCAN", "starting_structure": "a calculated one from the Alexandria database"}, "values": {"unscreened_plasma_energy_of_free_electrons_eV": 4.61, "least_unscreened_plasma_energy_over_polarisations_eV": 3.53, "polarisation_of_plasmon_and_onset": "in the direction in which the crystal conducts best", "lowest_plasmon_eV": 15.73, "interband_onset_eV": null, "reflectance_percent": {"450 nm": 58, "550 nm": 48, "633 nm": 45, "650 nm": 46}, "permittivity_at_633_nm": {"ε1": 9.2, "ε2": 19}, "dip_in_reflectance": {"wavelength_nm": 640, "reflectance_percent": 45}, "interband_ε2": {"0.5 eV": 19, "0.75 eV": 14, "1 eV": 14, "1.25 eV": 16, "1.5 eV": 19, "2 eV": 19, "3 eV": 28, "5 eV": 6.8}, "colour_CIELAB": {"L*": 75, "a*": 1, "b*": -9, "C*": 9}, "sunlight_absorbed_by_an_opaque_piece_percent": 46, "daylight_through_a_10_nm_film_percent": 21, "width_of_hyperbolic_range_eV": 0.16, "absorption_of_a_small_sphere_in_water_um2_per_um3": {"400 to 700 nm": 8.0, "700 to 1350 nm": 6.6}, "mean_interband_ε2_from_800_to_2500_nm": 15}, "ground_state": {"method": "r²SCAN", "program": "dft", "energy_above_hull_meV_per_atom": 57, "magnetic_order": "none"}, "notes_on_the_results": {"notes": ["The free electrons' plasma energy is 4.61 eV (5.5 along b, 4.6 at 12° from a and 3.5 at 15° from c). The plasmon is given for light polarised in the direction in which the crystal conducts best. That polarisation's ε₁ first rises through zero at 1.61 eV, but with an ε₂ of 12 that is too damped to count as a plasmon. The lowest zero that is sharp, or has little loss, is the plasmon at 15.73 eV.", "Up to 8 eV, the mean ε₂ of the transitions between bands has a local peak of 28 at 2.8 eV. For light polarised in the direction in which the crystal conducts best, the ε₂ of the transitions between bands is already over 1 at 0.3 eV, the lowest energy that is looked at, so no onset is given. A clear window, in which it stays under 1 just above the plasmon, is looked for only where the plasmon lies under 5 eV.", "At 633 nm, by axis, ε is 6.2 + 8.1i along b, 6.5 + 33i at 4° from c and 15 + 16i nearly perpendicular to the bc plane. Depending on the polarisation, the reflectance runs from 32 to 59%, a contrast of 27 points.", "Between 0.5 and 5 eV, a small sphere of it in water absorbs with its most prominent peak at 1.80 eV, where its cross-section for each volume is 8.2 μm² per μm³ and ε is 2.5 + 9.2i for the polarisation that absorbs most. By 5 eV that cross-section has risen further, to 66. The sphere's plasmon needs ε₁ near −3.5 and a small ε₂.", "From 0.83 eV to 0.99 eV the crystal is hyperbolic: ε₁ is negative for one polarisation and positive for another, and in both larger in size than ε₂. The loss matters least at 0.91 eV, where ε is −20 + 14i along b and 20 + 14i at 6° from c. Its lower end is set by the positive ε₁, and just beyond it ε is 13 + 14i at 5° from c. Its upper end is set by the negative ε₁, and just beyond it ε is −14 + 14i along b."]}, "run_times": {"this_property": ["r²SCAN single point with independent-particle optics (10 atoms, 450 k-points, 98 bands, k·p interpolation between the k-points): 39 s on 16 vCPUs (AMD EPYC)."]}}